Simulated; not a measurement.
{"formula": "EuS", "space_group": "Fm-3m", "property": "relaxed structure and ground state", "method": {"name": "PBEsol", "program": "dft", "in_general": "The crystal is relaxed with density functional theory in a plane-wave PAW code, using PBEsol, a GGA functional, with spin. DFT starts from a learned potential's guess (PET-MAD or PET-OMat) where that lies near the starting structure, and from the starting structure too where the guess goes far. A few collinear magnetic orders are tried wherever a moment survives, and the relaxation keeps the starting symmetry unless such an order lowers it. All this is at 0 K, for perfectly ordered crystals, without zero-point energy, spin–orbit coupling, a Hubbard U or long-range dispersion forces.", "caveats": ["PBEsol puts Eu's filled 4f levels too high, which narrows the gap of a compound of divalent Eu or closes it, and its volume can be 10% too small.", "The ground state's runs didn't search the filling of the open d or f shell, so a state of lower energy, perhaps with a gap, may have been missed."]}, "notes": ["PBEsol puts Eu's filled 4f levels too high, which narrows the gap of a compound of divalent Eu or closes it, and its volume can be 10% too small."], "caution": "Some of these results are doubtful; see the notes after them.", "values": {"volume_Å3_per_atom": 23.48, "density_g_per_cm3": 6.51, "formation_energy_eV_per_atom": -2.263, "band_gap_eV": 0.0, "magnetic_order": "ferromagnetic", "net_spin_moment_μB_per_formula_unit": 6.93, "largest_atomic_spin_moment_μB": 6.66}, "structure": {"cell": {"a": 5.727}, "sites": [["Eu", "4a", 0, 0, 0], ["S", "4b", 0.5, 0.5, 0.5]], "relaxed_in": "PBEsol", "starting_structure": "a measured one from the Crystallography Open Database", "before_relaxation": {"space_group": "Fm-3m", "cell": {"a": 5.969}, "sites": [["Eu", "4a", 0, 0, 0], ["S", "4b", 0.5, 0.5, 0.5]]}}, "measured": ["Measured at an unlisted temperature: a = 5.969 Å (Nowacki, Zeitschrift für Kristallographie, 1938; COD 8104348). Cells that old were often given in kX units, and so may be 0.2% too short. The relaxed volume is 11.7% smaller."], "notes_on_the_results": {"notes": ["Relaxed EuS: space group Fm-3m, 2 atoms in the primitive cell, 23.48 Å³ per atom, 6.51 g/cm³", "Neighbours: Eu has 6 S at 2.86 Å [EuS₆ octahedron]. S has 6 Eu at 2.86 Å.", "Formation energy: −2.263 eV per atom, from bcc Eu (space group Im-3m, antiferromagnetic in PBEsol) and orthorhombic S₈ (space group Fddd).", "Magnetism: ferromagnetic, with a net moment of 6.93 μB per formula unit (μ₀M = 1.719 T). The pairs that S bridges at over 140° are Eu–S–Eu at 5.73 Å (180°). The moments within atomic spheres, whose radii are about 0.4 of each atom's shortest bond and so grow with it, are Eu 6.66, S −0.06 μB.", "This is the lowest state found from five collinear starts. On the structure relaxed from parallel spins, rougher runs with fewer k-points give the states these energies in meV per Eu, by the share of Eu–Eu pairs that are opposed: parallel, 0; 1/3 at 4.05 Å and 1/3 at 5.73 Å, +14.2; 2/3 at 4.05 Å and none at 5.73 Å, +23; half at 4.05 Å and all at 5.73 Å, +32. With each relaxed and with the full k-points, the best other state of short period lies 23 meV per Eu higher. An order that turns over less often, as with two layers up and two down, or unevenly, as with one spin in four, lies closer to parallel spins, at +13.9 meV per Eu with the full k-points, but isn't counted as the best other state. The list leaves out further states, from +34 up.", "Band gap (PBEsol): none, as the valence and conduction bands overlap, by at least 0.66 eV. The density of states at the Fermi level, averaged over about 0.1 eV, is 0.61 per eV per atom. Its spin polarisation is 78%, in favour of the majority spin. But PBEsol puts europium's filled 4f states too high, which often closes a gap, and makes what is said of the two spins unreliable. The electrons here nearly fill whole bands, so the real crystal may well be a semiconductor."], "on_the_method": {"caveats": ["The density of states at the Fermi level, averaged over about 0.1 eV, is 0.61 per eV per atom. Its spin polarisation is 78%, in favour of the majority spin. But PBEsol puts europium's filled 4f states too high, which often closes a gap, and makes what is said of the two spins unreliable."]}}, "run_times": {"this_calculation": ["PBEsol single point, 7 runs (spin-polarised): from 3 s (2 atoms, 6×6×6 k-mesh) to 50 s (8 atoms, 432 k-points, light settings) on 4 vCPUs (Intel Xeon), summing to 1.9 min.", "PBEsol single point (8 atoms, 1,728 k-points, spin-polarised): 28 s on 16 vCPUs (Intel Xeon).", "PBEsol relaxation, 5 runs (spin-polarised): from 19 s (4 atoms, 392 k-points, 4 steps) to 83 s (2 atoms, 17×17×17 k-mesh, 4 steps) on 4 vCPUs (Intel Xeon), summing to 4.5 min.", "PBEsol relaxation (4 atoms, 3,456 k-points, spin-polarised, 4 steps): 2.6 min on 16 vCPUs (Intel Xeon).", "PBEsol single point with band energies (2 atoms, 6,912 k-points, bands at 145 k-points, spin-polarised): 11 s on 4 vCPUs (Intel Xeon).", "Together these used 75 vCPU-minutes."]}}